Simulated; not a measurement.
{"formula": "RbSb2Se4", "space_group": "P-1", "property": "Seebeck coefficient against doping and temperature", "of": {"carriers": "holes"}, "method": {"name": "Boltzmann equation at a constant relaxation time, on r²SCAN's bands with spin–orbit coupling and without rVV10", "program": "The DFT code and BoltzTraP2 26.3.1", "known_error": "In our only tests with gaps over 1 eV in r²SCAN, on three oxides and TiCoSb, whose gaps reach 2.2 eV, it fell short of all 14 measured coefficients, typically by a third. Our checks add no k-points between the lines that a note describes, so a value can occasionally be off by several times what they show, above all where many bands cross near an edge, as in a supercell."}, "notes": ["Each mass is that of one parabolic band with as many holes and the same conductivity or Seebeck coefficient. Those are of the holes alone, and count the undoped crystal's own among them.", "The values without an axis are for grains of all orientations side by side. In so low a symmetry the axes are the conductivity's principal ones, which are found anew at each doping and temperature.", "While one sign of carrier conducts, the coefficient depends on how the relaxation time changes with energy, and not on its length. The second set of values has scattering in proportion to the density of states, which in doped crystals missed measurements by more, nearly always falling short, and sometimes had the wrong sign.", "The highest power factor is sought among the dopings of 10¹⁷ to 10²¹ per cm³ that give the coefficient the carriers' own sign, and leave the Fermi level within 0.5 eV of the gap.", "Doping only moves the Fermi level in the static crystal's bands, which is crude at 10²¹ per cm³. Phonon drag and polarons are left out, and whether the crystal can be so doped or so heated isn't calculated.", "The remaining notes are on the crystal's structure and ground state.", "The gap in r²SCAN+rVV10 is typically 20 to 30% too narrow, by our tests."], "caution": "Some of these results are doubtful; see the notes after them.", "structure": {"cell": {"a": 6.486, "b": 7.04, "c": 9.636, "alpha": 80.87, "beta": 85.76, "gamma": 74.5}, "sites": [["Rb", "2i", 0.1759, 0.183, 0.0618], ["Sb", "2i", 0.1595, 0.1858, 0.5436], ["Sb", "2i", 0.439, 0.5999, 0.6678], ["Se", "2i", 0.0871, 0.4881, 0.7148], ["Se", "2i", 0.2182, 0.8527, 0.3847], ["Se", "2i", 0.3232, 0.9335, 0.771], ["Se", "2i", 0.3926, 0.5944, 0.0847]], "relaxed_in": "r²SCAN+rVV10", "starting_structure": "a calculated one from the Materials Project"}, "values": {"net_doping_per_cm3": [1e+18, 1e+19, 1e+20, 1e+21], "seebeck_coefficient_microvolt_per_K": {"300 K": [538, 341, 153, 45], "600 K": [619, 421, 228, 75], "900 K": [641, 472, 277, 104]}, "seebeck_coefficient_with_scattering_by_density_of_states_microvolt_per_K": {"300 K": [507, 311, 129, -25], "600 K": [576, 378, 182, 4], "900 K": [596, 418, 220, 36]}, "seebeck_coefficient_by_axis_microvolt_per_K": {"best conducting": {"300 K": [544, 346, 157, 36], "600 K": [620, 422, 227, 64], "900 K": [634, 466, 270, 91]}, "second": {"300 K": [541, 344, 156, 47], "600 K": [623, 425, 230, 78], "900 K": [647, 476, 280, 106]}, "third": {"300 K": [516, 318, 128, 78], "600 K": [607, 410, 222, 107], "900 K": [652, 484, 293, 140]}}, "conductivity_over_relaxation_time_1e18_per_ohm_m_s": {"300 K": [0.029, 0.29, 2.8, 21], "600 K": [0.026, 0.26, 2.5, 18], "900 K": [0.022, 0.21, 2.1, 15]}, "conductivity_over_relaxation_time_by_axis_1e18_per_ohm_m_s": {"best conducting": {"300 K": [0.043, 0.43, 4.4, 33], "600 K": [0.04, 0.4, 3.9, 27], "900 K": [0.034, 0.33, 3.2, 22]}, "second": {"300 K": [0.029, 0.29, 2.9, 21], "600 K": [0.027, 0.27, 2.6, 19], "900 K": [0.023, 0.23, 2.2, 16]}, "third": {"300 K": [0.013, 0.13, 1.1, 7.8], "600 K": [0.01, 0.1, 0.92, 7.2], "900 K": [0.0086, 0.083, 0.8, 6.6]}}, "undoped_seebeck_coefficient_microvolt_per_K": {"600 K": -141, "900 K": -97}, "undoped_seebeck_coefficient_with_scattering_by_density_of_states_microvolt_per_K": {"600 K": 51, "900 K": 63}, "undoped_seebeck_coefficient_by_axis_microvolt_per_K": {"best conducting": {"600 K": -345, "900 K": -222}, "second": {"600 K": 281, "900 K": 118}, "third": {"600 K": -19, "900 K": -17}}, "undoped_conductivity_over_relaxation_time_1e18_per_ohm_m_s": {"600 K": 6.6e-05, "900 K": 0.0056}, "undoped_conductivity_over_relaxation_time_by_axis_1e18_per_ohm_m_s": {"best conducting": {"600 K": 0.00012, "900 K": 0.0097}, "second": {"600 K": 5.2e-05, "900 K": 0.0049}, "third": {"600 K": 2.4e-05, "900 K": 0.0021}}, "undoped_carriers_of_each_sign_per_cm3": {"600 K": 1100000000000000.0, "900 K": 1.2e+17}, "fermi_level_below_the_valence_band_top_eV": {"300 K": [-0.1, -0.04, 0.04, 0.23], "600 K": [-0.25, -0.13, 0.0, 0.2], "900 K": [-0.43, -0.25, -0.07, 0.17]}, "conductivity_mass_in_electron_masses": {"300 K": [0.98, 0.99, 1.0, 1.4], "600 K": [1.1, 1.1, 1.1, 1.6], "900 K": [1.3, 1.3, 1.4, 1.9]}, "seebeck_mass_in_electron_masses": {"300 K": [1.4, 1.4, 1.3, 1.5], "600 K": [1.3, 1.3, 1.3, 1.3], "900 K": [1.3, 1.3, 1.3, 1.2]}, "highest_power_factor_over_relaxation_time_1e10_W_per_m_K2_s": {"300 K": 6.5, "600 K": 15, "900 K": 21}, "doping_at_that_power_factor_per_cm3": {"300 K": 1e+20, "600 K": 3e+20, "900 K": 4e+20}, "seebeck_coefficient_at_that_power_factor_microvolt_per_K": {"300 K": 156, "600 K": 157, "900 K": 173}, "gap_of_these_bands_eV": 1.22}, "ground_state": {"method": "r²SCAN+rVV10", "program": "dft", "energy_above_hull_meV_per_atom": 0, "magnetic_order": "none"}, "notes_on_the_results": {"notes": ["The undoped crystal's own electrons and holes change the coefficient by 10 μV/K or more up to 10¹⁸ per cm³ at 900 K, and the second set's often at heavier doping and lower temperature too. Those values hang on the gap, and on giving electrons and holes the same relaxation time. r²SCAN usually makes a gap too narrow. HSE06 gives these bands a gap of 1.56 eV.", "The bands have a gap of 1.22 eV, against a gap of 1.24 eV without spin–orbit coupling.", "Within 0.3 eV of their top, the valence bands have maxima at a point near k = (−0.03, 0.02, 0.31) (2 valleys) and at a point near k = (0.43, 0.12, 0.29) (2 valleys, 0.20 eV lower). Here k is in the reciprocal axes of the conventional cell. Valleys with a barrier of under 15 meV between them count as one. Where two bands cross, the interpolation can make the crossing look like a valley.", "The sums count the calculated bands' states within 1.2 eV of the band edges, with BoltzTraP2's limit on the Fermi function's argument (fd._FD_XMAX) set to 60. For the second set, our script finds the mean squared velocity at each energy in bins of 0.005 meV, on up to eight randomly shifted k-meshes.", "BoltzTraP2 interpolated the bands from 2,891 k-points that symmetry leaves distinct, and misses further points near the edges by about 1 meV. The crystal's lattice planes lie up to 9.5 Å apart, so each k-point near a band edge was put on a line of 16 across the zone, at right angles to those planes. As a check, the sums were repeated with lines of half as many, and with a Fourier series that is smoother from one line to the next, each time with other random shifts. That changes the given tables of Seebeck coefficients and conductivities by 2% or less, with a coefficient's size taken as at least 86 μV/K and at most 500.", "The undoped values hang on the gap, and the coefficient above all on the assumption that electrons and holes have the same relaxation time. At 600 and 900 K the two sets disagree even in its sign, so the bands alone don't settle it. At 600 K they hold only for a perfect crystal, since a real one's defects can outnumber so few carriers. At 300 K so few carriers cross the gap that they aren't given."]}, "run_times": {"this_property": ["r²SCAN single point, 2 runs (14 atoms): 9 s (24 k-points) and 23 s (100 k-points) on 4 vCPUs (AMD EPYC 9R45).", "r²SCAN single point with band energies, 4 runs (14 atoms, 24 k-points): from 20 s (bands at 15 k-points) to 59 s (bands at 61 k-points) on 4 vCPUs, summing to 2.7 min.", "r²SCAN+SOC single point with band energies (14 atoms, 24 k-points, bands at 51 k-points): 4.5 min on 4 vCPUs (Intel Xeon Platinum 8124M).", "r²SCAN+SOC single point with band energies, 2 runs (14 atoms, 24 k-points, bands at 150 k-points): 5 s each on one H100 GPU.", "r²SCAN+SOC single point with band energies, 2 runs (14 atoms, 24 k-points, bands at 137 k-points): 94 s to 1.9 min each on 16 vCPUs (AMD EPYC).", "r²SCAN+SOC single point with band energies, 12 runs (14 atoms, 24 k-points): from 1.7 min (bands at 193 k-points) to 5.4 min (bands at 192 k-points) on 16 vCPUs (Intel Xeon), summing to 39 min.", "BoltzTraP2, band interpolation and Boltzmann transport, 3 runs (14 atoms, 11 bands): from 18 s (1,447 irreducible k-points) to 61 s (2,891 irreducible k-points) on 4 vCPUs (AMD EPYC), summing to 2.0 min.", "BoltzTraP2, band interpolation and search for valleys (14 atoms, 11 bands, 585 irreducible k-points): 5 s on 4 vCPUs (AMD EPYC).", "Together these used 12 vCPU-hours and 10 s of an H100."]}}